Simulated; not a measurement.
{"formula": "NaCrU2O8", "space_group": "Cmmm", "property": "refractive index and optical absorption", "method": {"name": "r²SCAN+U by independent particles, moved to HSE06's gap, without excitons, local fields, phonons or spin–orbit coupling", "program": "dft", "known_error": "We have no test on magnets, and in our tests on 54 other crystals with direct gaps over 1.2 eV, it missed the refractive index measured below the gap by 3% on average."}, "notes": ["Spin–orbit coupling, which is left out, narrows the band gap by an estimated 0.27 eV, and may move the onsets by as much.", "The onsets share the error of HSE06's gap. In our tests on 44 magnetic insulators of 3d metals, HSE06 missed the measured gap, mostly an edge of absorption, by 0.7 eV on average, and was usually too wide.", "Coordinates of k are in the reciprocal axes of the conventional cell.", "The remaining notes are on the crystal's structure and ground state.", "In our tests on oxides, the gap in r²SCAN with a U missed measured ones by 0.5 eV on average, and was about as often too wide as too narrow.", "With spin–orbit coupling a gap in r²SCAN+U is usually too narrow, so it needn't be nearer the real one than the gap without.", "r²SCAN+U can choose the wrong magnetic order, or give one to a crystal that really has none."], "caution": "The crystal's structure or ground state is in some doubt; see the notes after the results.", "structure": {"cell": {"a": 6.563, "b": 6.755, "c": 6.951}, "sites": [["Na", "2a", 0, 0, 0], ["Cr", "2d", 0, 0, 0.5], ["U", "4l", 0, 0.5, 0.2518], ["O", "4i", 0, 0.3209, 0], ["O", "4j", 0, 0.2978, 0.5], ["O", "8o", 0.2031, 0, 0.2822]], "relaxed_in": "r²SCAN+U (U = 1 eV on Cr and 1 eV on uranium)", "starting_structure": "a calculated one from the Alexandria database"}, "values": {"refractive_index_at_long_wavelengths": 2.2, "electronic_permittivity": 4.85, "refractive_index_at_589_nm": 2.29, "refractive_index_at_589_nm_by_polarisation": {"along a": 2.38, "along b": 2.07, "along c": 2.4}, "birefringence_at_long_wavelengths": 0.286, "birefringence_at_589_nm": 0.331, "abbe_number": 17, "onset_of_direct_absorption_at_1_per_μm_eV": 3.21, "onset_above_band_gap_eV": 0.17, "onset_of_direct_absorption_at_10_per_μm_eV": 3.98, "direct_absorption_at_589_nm_per_μm": 0, "efficiency_of_an_ideal_solar_cell_0.5_μm_thick_by_direct_absorption_percent": 2.5}, "ground_state": {"method": "r²SCAN+U", "program": "dft", "energy_above_hull_meV_per_atom": 71, "magnetic_order": "ferromagnetic", "kind_of_order_is_decided_in_this_method": false}, "notes_on_the_results": {"notes": ["Every transition is moved up by 1.27 eV, which makes the least direct gap 3.06 eV, as in HSE06. That is also its band gap, to within 0.02 eV.", "The transition across r²SCAN+U's least direct gap, at the zone-boundary point k = (0, 1, 0), is forbidden or nearly so: its Kane energy 2|p|²/m is under 0.01 eV. The first transition at that point whose mean Kane energy is 1 eV or more lies 1.76 eV higher.", "Some polarisation reaches 1 per μm at 3.18 eV, and at 3.48 eV all of them do, a spread of 0.30 eV. By axis, it is first reached at 3.48 eV along a, 3.45 eV along b and 3.18 eV along c.", "Up to 10 eV, the mean ε₂, smoothed by 0.1 eV, has peaks of 5.1 at 5.6 eV and 5.3 at 6.7 eV.", "Sunlight (AM1.5G) offers 1.6 mA/cm² above the band gap of 3.04 eV, of which a film 500 nm thick on a mirror, with no reflection at its front, absorbs 1.0. With only the radiative loss of a perfect absorber with that gap, a film's efficiency would be 2.5%.", "In a magnet one shift for all transitions is crude, and those within an ion's own shell, which colour many such crystals, are missing. If p, d or f levels of uranium form a band edge, spin–orbit coupling mixes them, which can brighten a weak or forbidden transition, though not one that parity forbids, and can shrink the spread between polarisations. r²SCAN+U misplaces the f levels of uranium, so the transitions from or to them are unreliable.", "The remaining notes are on the crystal's structure and ground state.", "The magnetic order is undecided, since the lowest states are too close to rank with confidence.", "The gap depends on the order: in r²SCAN+U and on the same k-points, another state, with opposed spins and no net moment, has a gap that is 0.06 eV wider."]}, "run_times": {"this_property": ["HSE06 single point with band energies (12 atoms, 63 k-points, bands at 8 k-points, spin-polarised): 2.9 min on 16 vCPUs (Intel Xeon).", "r²SCAN+U single point with independent-particle optics, 2 runs (12 atoms, 256 k-points, spin-polarised): 1.8 min (1 k-point for the optics, 47 empty bands) and 19 min (64 empty bands, k·p interpolation between the k-points) on 4 vCPUs (Intel Xeon).", "Together these used 2.1 vCPU-hours."]}}